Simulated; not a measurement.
{"formula": "ThSnCl6", "space_group": "P-31c", "property": "Bader charges", "method": {"name": "r²SCAN+rVV10, with Bader's analysis of the density", "program": "our DFT code", "known_error": "In our tests on over 100 crystals, our DFT code's and VASP's mean charges of an element differed by 0.01 e in the median, and by about 0.3 e at most, in perchlorates, where our DFT code's match a calculation with all the electrons."}, "notes": ["A Bader charge is not an oxidation state: in a salt it's usually smaller, and in an alloy it also counts how the atoms share the space.", "Our own script averages the atoms' charges, and gives any maximum of the density on a bond between two like atoms of a non-metal or metalloid to those atoms.", "The values leave out spin–orbit coupling.", "The remaining notes are on the crystal's structure and ground state.", "The gap of a halide in r²SCAN+rVV10 is typically 25 to 35% too narrow, by our tests.", "With spin–orbit coupling a gap in r²SCAN+rVV10 is usually too narrow, so it needn't be nearer the real one than the gap without."], "values": {"mean_charges_e": {"Th": 2.63, "Sn": 1.4, "Cl": -0.67}, "mean_basin_volumes_Å3": {"Th": 20.2, "Sn": 21.9, "Cl": 33.2}}, "structure": {"cell": {"a": 6.644, "c": 12.709}, "sites": [["Th", "2c", "1/3", "2/3", 0.25], ["Sn", "2b", 0, 0, 0], ["Cl", "12i", -0.0058, 0.3444, 0.1277]], "relaxed_in": "r²SCAN+rVV10", "starting_structure": "a calculated one, made by putting other elements into a structure from the Materials Project or the Crystallography Open Database and relaxing it with the learned potential PET-OMat"}, "ground_state": {"method": "r²SCAN+rVV10", "program": "our DFT code", "energy_above_hull_meV_per_atom": 75, "magnetic_order": "none"}, "run_times": {"this_property": ["Our DFT code, r²SCAN+rVV10 single point with Bader charges (16 atoms, 108 k-points): 12 s on 16 vCPUs (Intel Xeon)."]}}